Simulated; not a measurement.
{"formula": "ZrSe2", "space_group": "P-3m1", "property": "point defect", "of": {"defect": "O on Se's site"}, "method": {"name": "r²SCAN+rVV10 supercell at one k-point, searched from several starting structures in PBEsol, corrected for its size, and set against HSE06's band edges", "program": "VASP 6.6.1, with our DFT code for the band edges and the permittivity, and pydefect 0.10.1 for the correction", "known_error": "This sort of defect wasn't checked systematically, but donors' levels deeper than 0.1 eV were 0.4 eV from measured ones on average, and anion vacancies' 0.6 eV; formation energies were 0.5 eV off for Schottky and Frenkel pairs, nearly all in halides, and a like calculation of neutral oxygen vacancies was 0.8 eV off."}, "notes": ["Charges from +2 to −2 were calculated, in a supercell of 54 atoms whose images lie 11.4 Å apart. There, at one mean-value k-point, away from Γ, VASP relaxed twelve defect structures with PBEsol, and then, with r²SCAN+rVV10, the best at each charge that the defect held. A relaxation stops, often at its first step in the second functional, once it is predicted to gain under 4 meV more in the first or 8 meV in the second, and that gain is counted. One that runs out of steps may have up to 50 meV left. The size correction (after Kumagai and Oba) uses a static permittivity of 7 to 58 by axis.", "O₂ is taken as no richer than at 1000 K and 1 bar, and all else is at 0 K.", "An electron that might trap itself beside it wasn't sought. Only the nearest neighbours are listed, so longer bonds may be left out."], "caution": "The crystal's structure or ground state is in some doubt; see the notes after the results.", "values": {"host_band_gap_eV": 0.96, "stable_charges": [0], "transition_levels": [], "formation_energy_with_fermi_level_at_valence_band_top_eV": {"0": 0.69}, "formation_energy_with_fermi_level_in_mid_gap_eV": 0.69, "growth_for_these_energies": {"favours_the_defect": "most", "chemical_potentials_from_elements_at_0_K_eV": {"O": -3.61, "Se": -0.26}, "in_equilibrium_with": ["solid ZrO₂ from the Materials Project"]}}, "structure": {"cell": {"a": 3.788, "c": 6.183}, "sites": [["Zr", "1a", 0, 0, 0], ["Se", "2d", "1/3", "2/3", 0.2537]], "relaxed_in": "r²SCAN+rVV10", "starting_structure": "a calculated one from the Materials Project"}, "ground_state": {"method": "r²SCAN+rVV10", "program": "our DFT code", "energy_above_hull_meV_per_atom": 0, "magnetic_order": "none"}, "notes_on_the_results": {"notes": ["Aligned by the mean electrostatic potential, HSE06's valence-band top lies 0.19 eV below r²SCAN+rVV10's, and its conduction-band bottom 0.18 eV above r²SCAN+rVV10's, whose gap is 0.60 eV with the supercell's settings. Unless it is said below, a deep level stays put while those edges move, so its depth changes by that edge's shift.", "The defect is neutral at every Fermi level, with no level in the gap.", "At a charge of 0, it has 3 Zr at 2.13 Å, where Se had 3 Zr at 2.69 Å, and lies 0.9 Å off the site.", "The remaining notes are on the crystal's structure and ground state.", "At its size, the gap in r²SCAN+rVV10 is typically 20 to 40% too narrow, by our tests, and can be under half the real one."]}, "run_times": {"this_property": ["Our DFT code, r²SCAN single point, 2 runs (3 atoms): 5 s (144 k-points) and 7 s (576 k-points) on 4 vCPUs (Intel Xeon).", "Our DFT code, r²SCAN single point with band energies, 4 runs (3 atoms): from 4 s (320 k-points, bands at 12 k-points) to 9 s (320 k-points, bands at 33 k-points) on 4 vCPUs, summing to 25 s.", "Our DFT code, HSE06 single point with band energies (3 atoms, 240 k-points, bands at 3 k-points): 26 s on 16 vCPUs (AMD EPYC).", "Our DFT code, r²SCAN DFPT Γ-point phonons, permittivity and Born charges with their ground state (3 atoms, 320 k-points, 1,352-point k-mesh for the density and further k-points of its own for the field's response): 45 s on 4 vCPUs (AMD EPYC).", "pydefect, finite-size charge corrections, 11 runs: 2 to 3 s each on 4 vCPUs, summing to 28 s.", "Its runs, timed or not, include those on the perfect crystal, and any on an element, but not those behind its hull of competing phases."]}}